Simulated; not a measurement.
{"formula": "InGaSe3", "space_group": "Cmc2_1", "property": "spin–orbit splittings at the band edges", "method": {"name": "r²SCAN with spin–orbit coupling", "program": "dft", "known_error": "In our tests on 11 semiconductors with no atom heavier than tellurium, r²SCAN's split-off energies were typically 5% under the measured ones (in Carrier and Wei, arXiv:cond-mat/0403409), while its gaps are usually too narrow, and its spin splittings have had only one test against measurement (Sakano et al., arXiv:1205.3005)."}, "notes": ["The bands, and so the gap, were made self-consistent with spin–orbit coupling, with no atom moved.", "Coordinates of k are in the reciprocal axes of the conventional cell.", "The remaining notes are on the crystal's structure and ground state.", "The gap in r²SCAN+rVV10 is typically 20 to 30% too narrow, by our tests."], "values": {"r²SCAN_gap_without_the_coupling_eV": 1.41, "r²SCAN_gap_with_the_coupling_eV": 1.36, "valence_top_at": "near k = (0.14, 0.43, 0)", "conduction_bottom_at": "Γ", "valence_spin_splitting_meV": 73, "conduction_spin_splitting_meV": 0, "conduction_spin_splitting_coefficient_α_eV_Å": 0.1}, "structure": {"cell": {"a": 3.928, "b": 20.227, "c": 6.449}, "sites": [["In", "4a", 0, 0.1654, 0], ["Ga", "4a", 0, 0.383, 0.0587], ["Se", "4a", 0, 0.0632, 0.7089], ["Se", "4a", 0, 0.2778, 0.2459], ["Se", "4a", 0, 0.3993, 0.6953]], "relaxed_in": "r²SCAN+rVV10", "starting_structure": "a calculated one from the Alexandria database"}, "ground_state": {"method": "r²SCAN+rVV10", "program": "dft", "energy_above_hull_meV_per_atom": 0, "magnetic_order": "none"}, "notes_on_the_results": {"notes": ["Without the coupling, neither edge is a threefold level that lies clear of the other bands, so no split-off energy is given.", "Spins at the valence edge: the band's two branches lie 73 meV apart. The edge is a valley away from the k-points at which time reversal makes them meet, so it has no Rashba coefficient.", "Spins at the conduction edge: the band's two branches lie within 1 meV of each other. Near Γ they part by 2αk, with a linear coefficient α of 0.10 eV Å along [0 1 0], 0.05 along [1 0 0], and next to nothing at right angles to both. The spins circle round the point at right angles to k, in Rashba's pattern. Their component along any one axis makes up at most 79% of their squared length, with each direction of k weighted by its splitting squared."]}, "run_times": {"this_property": ["r²SCAN single point, 2 runs (10 atoms): 6 s (36 k-points) and 18 s (144 k-points) on 4 vCPUs (AMD EPYC).", "r²SCAN single point with band energies, 2 runs (10 atoms, 36 k-points): 10 s (bands at 14 k-points) and 26 s (bands at 63 k-points) on 4 vCPUs (AMD EPYC).", "r²SCAN+SOC single point with band energies (10 atoms, 36 k-points, with a search for the band edges): 3.5 min on 16 vCPUs (AMD EPYC).", "Together these used 60 vCPU-minutes."]}}